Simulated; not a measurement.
{"formula": "Cr5P3", "space_group": "I4/mcm", "property": "electric field gradients and quadrupole couplings", "method": {"name": "r²SCAN", "program": "dft", "known_error": "In our tests on 74 crystals, none a known magnet or with a U, 83 quadrupole couplings lay typically 10% from the measured ones, but small ones can be far off, and in four salts with nearly degenerate d orbitals Fe's Mössbauer splittings were mostly 1.6 to 3 times too large."}, "notes": ["The gradients are for atoms at rest. Vzz is the tensor's principal value of largest size. A coupling is the size of eQVzz/h, for the isotope's tabulated quadrupole moment Q (Stone, IAEA, INDC(NDS)-0833, 2021). A site's number counts its element's sites in the structure's order.", "The gradients are those of the magnetic state, whose order, uneven filling of the orbitals or slight distortion can give a site a gradient or an asymmetry that the structure's symmetry forbids. Where it makes a site's atoms differ, the largest is given. An NQR line leaves out the hyperfine field of that order, which would split it.", "The remaining notes are on the crystal's structure and ground state.", "r²SCAN puts the magnetic metals Cr, Fe and Co too low in energy beside many of their compounds, so one that has been made can seem unstable, most of all where that element is among its competing phases.", "r²SCAN can give a metal moments that are too large, or that the real one lacks, and can choose the wrong order."], "caution": "Some of these results are doubtful; see the notes after them.", "values": {"sites": {"Cr1": {"Vzz_1e21_V_per_m2": -1.08, "asymmetry": 0.0, "Vzz_axis": "along c (towards a neighbouring Cr)", "isotope": "53Cr", "quadrupole_coupling_size_MHz": 3.91, "highest_NQR_line_MHz": 1.96}, "Cr2": {"Vzz_1e21_V_per_m2": 3.96, "asymmetry": 0.44, "Vzz_axis": "along c", "isotope": "53Cr", "quadrupole_coupling_size_MHz": 14.3, "highest_NQR_line_MHz": 7.4}, "P1": {"Vzz_1e21_V_per_m2": 6.75, "asymmetry": 0.1}, "P2": {"Vzz_1e21_V_per_m2": 5.5, "asymmetry": 0.41}}}, "structure": {"cell": {"a": 8.897, "c": 4.87}, "sites": [["Cr", "4b", 0, 0.5, 0.25], ["Cr", "16k", 0.0771, 0.2186, 0], ["P", "4a", 0, 0, 0.25], ["P", "8h", 0.1605, 0.6605, 0]], "relaxed_in": "r²SCAN", "starting_structure": "a calculated one from the Alexandria database"}, "ground_state": {"method": "r²SCAN", "program": "dft", "energy_above_hull_meV_per_atom": 103, "magnetic_order": "antiferromagnetic"}, "notes_on_the_results": {"notes": ["By Löwdin's projections, Cr1's d orbitals hold 5.36 electrons, and dxy + dx²−y² − (dxz + dyz)/2 − dz² is +0.14, with z along the axis of Vzz; Cr2's d orbitals hold 5.25 electrons, and dxy + dx²−y² − (dxz + dyz)/2 − dz² is +0.11, with z along the axis of Vzz. These counts move charge from anions to cations, so they compare only between sites with like neighbours, and to about 0.03 electron. A positive imbalance makes Vzz more positive, but uneven p orbitals, which aren't counted, often outweigh it.", "At P1 and P2, a coarser mesh of k-points may change the gradient by up to a quarter, or by 0.04 × 10²¹ V/m² where it is small.", "The remaining notes are on the crystal's structure and ground state.", "In its magnetic order, a distortion shifts atoms by up to 0.04 Å, which is averaged out in the structure that is given."]}, "run_times": {"this_property": ["r²SCAN single point with electric field gradients, 2 runs (16 atoms, spin-polarised): 71 s (500 k-points) and 2.2 min (1,029 k-points) on 16 vCPUs (AMD EPYC).", "r²SCAN single point (16 atoms, 500 k-points, spin-polarised): 96 s on 16 vCPUs (AMD EPYC).", "Together these used 79 vCPU-minutes."]}}